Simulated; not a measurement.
{"formula": "Cd2Sn2AsP3", "space_group": "C2", "property": "point defect", "of": {"defect": "O on P's site", "site": ["P", "2b", 0, 0.751, 0.5]}, "method": {"name": "r²SCAN+rVV10 supercell at one k-point, searched from several starting structures in PBEsol, corrected for its size, and set against HSE06's band edges", "program": "VASP 6.6.1, with our DFT code for the band edges and the permittivity, and pydefect 0.10.1 for the correction"}, "notes": ["Charges from +1 to −1 were calculated, in a supercell of 48 atoms whose images lie 11.1 Å apart. There, at one mean-value k-point, away from Γ, VASP relaxed twelve defect structures with PBEsol, and then, with r²SCAN+rVV10, the best at each charge that the defect held. A relaxation stops, often at its first step in the second functional, once it is predicted to gain under 4 meV more in the first or 8 meV in the second, and that gain is counted. One that runs out of steps may have up to 50 meV left. The size correction (after Kumagai and Oba) uses a static permittivity of 13.9 to 14.3 by axis. Of two sites it is on the one that is lowest at a charge of +1, by 0.10 eV in PBEsol. Its other charges were started only there, and on another site its levels may differ.", "O₂ is taken as no richer than at 1000 K and 1 bar, and all else is at 0 K.", "Only the nearest neighbours are listed, so longer bonds may be left out."], "caution": "The crystal's structure or ground state is in some doubt; see the notes after the results.", "structure": {"cell": {"a": 13.079, "b": 5.939, "c": 5.977, "beta": 116.97}, "sites": [["Cd", "4c", 0.1297, 0, 0.8697], ["Sn", "4c", 0.1256, 0.511, 0.3785], ["As", "2a", 0, 0.2561, 0], ["P", "2b", 0, 0.751, 0.5], ["P", "4c", 0.2505, 0.2596, 0.7409]], "relaxed_in": "r²SCAN+rVV10", "starting_structure": "a calculated one from the Open Quantum Materials Database"}, "values": {"host_band_gap_eV": 0.97, "stable_charges": [1, -1], "further_charges_may_be_stable": true, "transition_levels": [{"charges": "+1/-1", "above_valence_band_eV": 0.73, "below_conduction_band_eV": 0.23}], "formation_energy_with_fermi_level_at_valence_band_top_eV": {"+1": 1.17, "0": 1.96, "-1": 2.63}, "formation_energy_with_fermi_level_in_mid_gap_eV": 1.65, "growth_for_these_energies": {"favours_the_defect": "most", "chemical_potentials_from_elements_at_0_K_eV": {"O": -3.32, "P": -0.32}, "in_equilibrium_with": ["elemental Sn", "solid CdSnAs₂ from the Materials Project", "solid CdSnP₂ from the Materials Project", "solid Cd₃As₂ from the Materials Project", "solid Cd₂P₂O₇ from the Materials Project"]}, "capture_of_a_carrier": {"charge_before": -1, "captures": "hole", "zero_phonon_line_eV": 0.67, "relaxation_energy_eV": 0.26, "mean_phonon_energy_meV": 20, "huang_rhys_factor": null, "classical_barrier_to_nonradiative_capture_eV": 0.16, "emission_peak_if_radiative_eV": 0.41, "emission_width_at_300_K_eV": 0.28}}, "ground_state": {"method": "r²SCAN+rVV10", "program": "our DFT code", "energy_above_hull_meV_per_atom": 2, "magnetic_order": "none"}, "notes_on_the_results": {"notes": ["Aligned by the mean electrostatic potential, HSE06's valence-band top lies 0.22 eV below r²SCAN+rVV10's, and its conduction-band bottom 0.15 eV above r²SCAN+rVV10's, whose gap is 0.60 eV with the supercell's settings. These values leave out spin–orbit coupling, which narrows the ground state's gap by 0.02 eV. Unless it is said below, a deep level stays put while those edges move, so its depth changes by that edge's shift.", "The level (+1/−1) takes more than one electron at once, but there the charge 0 lies 0.06 eV higher, so near that a negative U isn't shown.", "At a charge of +1, it has 2 Sn at 2.16 Å and 2 Cd at 2.54 Å, where P had 2 Sn at 2.52 Å and 2 Cd at 2.56 Å, and lies 0.3 Å off the site. At a charge of −1, it has 2 Sn at 2.01 to 2.63 Å and 2 Cd at 2.28 to 2.41 Å, where P had 2 Sn at 2.52 Å and 2 Cd at 2.56 Å, and lies 0.6 Å off the site.", "These energies put the crystal 2 meV per atom above its competing phases of other formulas, which is within the functional's error, so it is taken as level with them, which narrows the chemical potentials' range or fixes them.", "At a charge of −1 the defect can capture a hole from the valence-band top, which frees 0.67 eV. The atoms then move, by 7.7 amu^½ Å in mass-weighted distance, and give 0.26 eV to phonons, so the emission peaks at 0.41 eV. Of that relaxation, 0.02 eV is the correction for the cell's size, mostly for the ions' polarisation beyond it. The motion and its forces are only those within the cell. By the forces that set off that motion, the phonons' mean energy is 20 meV, and so the Huang–Rhys factor is 13. That makes the band 0.17 eV wide at half its height in the cold, and 0.28 eV at 300 K. The two states' parabolas cross 0.16 eV up, which is the classical barrier to capture without light. Any error in HSE06's gap passes into these energies. This capture is at the level (0/−1), 0.67 eV above the valence-band top and 0.30 eV below the conduction-band bottom. That isn't among the levels above, since the state at a charge of 0 misses being stable by 0.06 eV where it comes nearest. In that state, with one unpaired electron and 45% of the atoms' spin on two Sn and two P, it has 2 Sn at 2.17 Å and 2 Cd at 2.44 Å, where P had 2 Sn at 2.52 Å and 2 Cd at 2.56 Å. Stiff modes rule the phonons' mean energy, and far softer ones the atoms' motion, so that Huang–Rhys factor can't be trusted. In our tests in GaN, this method's emission peaks were 0.15 to 0.9 eV too low.", "The remaining notes are on the crystal's structure and ground state.", "At its size, the gap in r²SCAN+rVV10 is typically 20 to 40% too narrow, by our tests, and can be under half the real one."], "on_the_method": {"known_error": "Twenty donors' levels were 0.15 eV from measured ones on average, but the seven deeper than 0.1 eV were 0.4 off and the worst 1.4; formation energies were 0.5 eV off for Schottky and Frenkel pairs, nearly all in halides, and a like calculation of neutral oxygen vacancies was 0.8 eV off."}}, "run_times": {"this_property": ["Our DFT code, r²SCAN single point, 2 runs (8 atoms): 12 s (48 k-points) and 27 s (200 k-points) on 4 vCPUs.", "Our DFT code, r²SCAN single point with band energies, 2 runs (8 atoms, 128 k-points): 17 s (bands at 5 k-points) and 34 s (bands at 194 k-points) on 4 vCPUs (Intel Xeon 6975P-C).", "Our DFT code, HSE06 single point (8 atoms, 75 k-points): 68 s on 16 vCPUs (AMD EPYC).", "Our DFT code, r²SCAN single point with band energies (8 atoms, 5×5×5 k-mesh, bands at 4 k-points): 10 s on 4 vCPUs (Intel Xeon 6975P-C).", "Our DFT code, r²SCAN DFPT Γ-point phonons, permittivity and Born charges with their ground state (8 atoms, 200 k-points, further k-points of its own for the field's response): 20 min on 4 vCPUs (Intel Xeon Platinum 8259CL).", "pydefect, finite-size charge corrections, 12 runs: 2 to 4 s each on 4 vCPUs, summing to 41 s.", "Its runs, timed or not, include those on the perfect crystal, and any on an element, but not those behind its hull of competing phases."]}}